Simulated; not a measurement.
{"fragment": "Al(N(CH3)2)F", "formula": "AlC2H6NF", "face": "CoAl(110)", "about": "Part of a network of reactions for the thermal atomic layer deposition of CoAl on itself. The slab was cut from the crystal at rev-vdW-DF2's lattice (a = 2.839 Å), and is 6.2 Å thick, with its lowest 50% of atoms held and Al and Co outermost. It's the face that NiAl and RhAl have lowest in rev-vdW-DF2, and its surface energy is 5% above that of CoAl's own lowest, (210), at the middle of the film's range of chemical potentials. In rev-vdW-DF2's tests of this slab with Cl, CO and an adatom, a finer k-mesh than the energies' moved an energy of adsorption by up to 0.02 eV (0.8%), a wider cell (where the site was the same) by 0.006 eV (0.3%), and more held layers by 0.04 eV (1.9%), where the percentages are of those energies' mean size. The clean slab has no moment in rev-vdW-DF2, but r²SCAN+rVV10 has a magnetic state that is 41 meV an atom lower, which isn't used.", "method": "Plane-wave PAW DFT. rev-vdW-DF2 made the structures and vibrations, from starts that learned potentials proposed, and r²SCAN+rVV10, optB88-vdW and RPBE are single points on those structures. optB88-vdW is close kin to rev-vdW-DF2, so their agreement shows little, and RPBE has no dispersion, so it binds large fragments too weakly. A star marks what is adsorbed. Each fragment is alone in its cell on a clean face, where a film that grows is crowded and rough. Energies are electronic, with no zero-point energy unless they say so. The slab is Al32Co32, with its lowest 32 atoms held, in a cell of 0.91 nm² by 25 Å, with a dipole correction. Its k-mesh is 2×2 shifted for structures and 3×3 shifted for energies, which are extrapolated from a Gaussian smearing of 0.2 eV. Each energy had a search for lower electronic states. rev-vdW-DF2's also tested for a magnet, and the other methods have spin only where it found one. Free molecules and solids were relaxed in rev-vdW-DF2 too, in cells and meshes of their own, and each method has one cutoff for them and the slab. Atoms count as bonded within 1.22 times the sum of their covalent radii plus 0.1 Å, and hollows of different stacking aren't told apart. Wavenumbers are with the slab held still, so by the reduced mass the stretch of a bond to one of its atoms is too low, by up to about half where that atom is much the lighter.", "search": "The learned potential PET-MAD relaxed 112 starts, which were made by docking it at random sites. It then tried 96 changes to the lowest. Another learned potential relaxed 144 more starts. DFT relaxed 5 of the proposed structures.", "known_errors": ["Against 9 binding energies of H, O and small molecules on Ru, Rh and Ir, derived from measurements, the mean absolute error was 0.33 eV (29% of the mean size) in rev-vdW-DF2, 0.49 (43%) in r²SCAN+rVV10, 0.33 (29%) in optB88-vdW and 0.29 (25%) in RPBE. In rev-vdW-DF2, all of them were too strong. RPBE's error is mostly that of NH₃ and two alkanes, which it binds too weakly or not at all. In rev-vdW-DF2, 7 differences between them of over 0.2 eV (0.61 on average) were 25% off, and 100% had the right sign. So rev-vdW-DF2 missed our pass mark (0.2 eV and 25%, with differences under 50% off and 85% right in sign). Trends between faces are barely tested. No measured case had a halogen, a precursor or a large ligand, or was on Mo or a compound.", "In all 26 whole reactions that were checked against tabulated enthalpies (of metal halides, carbonyls and RuO₄), all four methods put the way from the gaseous precursor to the film too far uphill, by a mean 1.6 to 1.9 eV a molecule (47% to 57% of the mean size). Their spread doesn't show this error, and how it's shared among the steps is unknown.", "A random 75 early fragments were searched again, about three times as hard and from another seed. In rev-vdW-DF2 that found a state over 0.1 eV lower (3% of a mean formation energy) in 6 of them, by at most 0.8 eV. The larger ones among them had had about 50 to 65 starts on PET-MAD, where later ones have 112."], "formation_energy_eV": {"reaction": "Al(solid) + 2 CH4(g) + NH3(g) + HF(g) → Al(N(CH3)2)F* + 3 H2(g)", "rev-vdW-DF2": -1.72, "r²SCAN+rVV10": -1.6, "optB88-vdW": -1.99, "RPBE": -0.36, "range": "1.63 eV, 115% of their mean size (0.39 eV without RPBE)", "signs": "agree"}, "in_rev-vdW-DF2": {"bonded": "Al to 2 Al and 2 Co; N to 1 Al", "bonds_to_the_slab_Å": {"Al1–Co(s)": [2.45, 2.46], "Al1–Al(s)": [2.66, 2.82], "N6–Al(s)": [2.07]}, "own_bonds_Å": {"Al1–N6": 1.93, "C2–N6": 1.48, "N6–C7": 1.48, "Al1–F11": 1.68}, "bader_charge_e": 0.22, "bader_charges_e": {"Al1": 1.97, "C2": 0.3, "N6": -1.49, "C7": 0.3, "F11": -0.89}, "work_function_eV": {"clean": 5.0, "with_it": 4.86}, "d_band_centre_of_the_bonded_atoms_when_clean_eV": -0.72, "largest_move_of_a_slab_atom_Å": 0.33, "poses_and_their_eV_above_it_on_the_structures_mesh": [["Al to 2 Al and 2 Co; N to 1 Al", 0.0], ["Al to 2 Al and 2 Co; N to 1 Co", 0.09], ["Al to 2 Al and 2 Co; F to 1 Al", 0.29]], "structure_Å": "Al1 0.00 0.00 1.86; C2 -2.61 0.36 3.07; H3 -3.56 0.92 3.02; H4 -2.34 0.21 4.13; H5 -2.79 -0.64 2.63; N6 -1.54 1.07 2.35; C7 -1.25 2.33 3.07; H8 -0.38 2.84 2.63; H9 -2.11 3.01 3.02; H10 -1.02 2.12 4.13; F11 0.79 -0.56 3.24; Al(s) 1.68 -1.20 -0.07; Al(s) -1.76 1.23 0.30; Co(s) -0.80 -1.13 -0.18; Co(s) 0.78 1.11 -0.18"}, "run_times": ["a search for a fragment's poses with the learned potential PET-MAD (75 atoms): 442 s on 16 vCPUs (Intel Xeon).", "relaxations with a learned potential, and not DFT (75 atoms): 27 s on one shared H100.", "rev-vdW-DF2 relaxation of a slab, 6 runs (64 to 75 atoms): 17 to 216 s each on 16 vCPUs (AMD EPYC, Intel Xeon).", "rev-vdW-DF2 single point on a slab, with a search for lower electronic states, 4 runs (64 to 75 atoms): 11 to 828 s each on 16 vCPUs (AMD EPYC, Intel Xeon).", "r²SCAN+rVV10 single point on a slab, with a search for lower electronic states, 2 runs (64 to 75 atoms): 66 to 99 s each on 16 vCPUs (AMD EPYC).", "optB88-vdW single point on a slab, with a search for lower electronic states, 2 runs (64 to 75 atoms): 23 to 295 s each on 16 vCPUs (AMD EPYC, Intel Xeon).", "RPBE single point on a slab, with a search for lower electronic states, 2 runs (64 to 75 atoms): 18 to 102 s each on 16 vCPUs (AMD EPYC, Intel Xeon).", "rev-vdW-DF2 force constants of an adsorbate by finite differences in the DFT code, 2 runs (75 atoms): 351 to 356 s each on 16 vCPUs (AMD EPYC)."]}